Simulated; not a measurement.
{"film": "amorphous InGaZnO₄", "defect": "one added H", "method": "Plane-wave PAW DFT in VASP 6.6.1, with the potentials In_d, Ga_d_GW, Zn, O and H, at 450 eV, in a periodic amorphous cell of about 72 metal atoms, made self-consistent at the one k-point (¼, ¼, ¼). Each run begins with a rough one in PBEsol, which in a charged cell gives a BRMIX warning, as it starts from neutral atoms. Every run is a single point at a structure that r²SCAN relaxed in our DFT code, in a cell that a learned potential had quenched. A defect's structure is a minimum from a search about one site. It needn't be the lowest there, nor its charge the stable one. The cell has one defect for about 100 O, and a uniform background cancels any charge. Its O are matched to the perfect film's by the least movement, which also names any vacant site, and a distance from the defect is from the nearest of that site and its H. r²SCAN and LAK are meta-GGAs, and HSE06 is a screened hybrid. A quadrupole coupling, as NMR sees it, is C_Q = eQV_zz/h, where V_zz is the largest principal value in size of the electric field gradient at the nucleus, with the atoms at rest and no spin. η is that tensor's asymmetry, from 0 to 1, and near 1 the sign of C_Q means little. Q is 2.85783 for ²H, −25.58 for ¹⁷O, 772 for ¹¹⁵In, 107 for ⁷¹Ga and 122 for ⁶⁷Zn, in mb (Pyykkö, Mol. Phys. 116, 1328, 2018), the last good to 8%. The cores are frozen, so their polarisation is left out. The atoms described are any H, any hydroxyl's O, the nearest metal to any H on metal and, where electrons are trapped, the nearby metal or pair of metals whose spheres gain most s electrons in r²SCAN. Beside an H, those must also match the metals that hold the electrons in our DFT code. If that leaves no O or no metal, the most changed one is added, which is that within 4 Å whose 1s level the defect moves most, up or down. In, Ga and Zn count as bonded to O within 2.65, 2.35 and 2.5 Å, and to H within 2.45, 2.2 and 2.25, and H to O within 1.3.", "film's_making": "The film is modelled by 8 cubic, periodic and stoichiometric cells of 168 atoms, with no surface and no hydrogen of their own. A learned potential cooled each from a melt, at 10 K/ps from 1,900 to 700 K, at no pressure. r²SCAN relaxed the cells to zero pressure, though a cube keeps a shear stress of about 1 GPa, and aged them: it put a vacancy (neutral, and +2) or a proton at each O, or a hydride beside each metal atom, relaxed, undid that and relaxed again, and kept any form that was over 0.04 eV lower with no O–O or metal–metal bond. A wider search can still find lower ones. A sputtered or ALD film isn't made so, and its structure may differ.", "known_errors": "Against PySCF's r²SCAN with all electrons in 11 small molecules, the gradients at In, Ga and Zn were on average 10 to 12% too small with the usual potentials, and 2 to 4% with semicore ones, which free the next s and p shells. With either they were about 4% too small at O, and 3% too large at H. In four cells of amorphous InGaZnO₄, semicore potentials raised In's by 10%, Ga's by 9% and Zn's by 4%. No value here is corrected for that. In five defects' cells with the usual potentials, a cutoff of 600 eV or four k-points moved an element's in r²SCAN by under 1% on average. No larger cell was tried, and no second code has repeated a film.", "lab_check": "Against seven measured couplings of Zn, Ga and O in crystalline oxides and hydroxides, r²SCAN's median miss was 20%, which misses our bar of 15%, LAK's 20% and HSE06's 18%. r²SCAN's were 20 to 26% too small at three Ga, 43% at the one Zn, and up to 17% too large at three O. With semicore potentials, which we tried afterwards, its median miss was 18%. We found none at In or H, or in a film.", "series": "Quadrupole couplings: added H atoms in amorphous InGaZnO₄", "cell": {"name": "cell 2, site 89", "atoms_with_no_defect": "In24 Ga24 Zn24 O96", "side_Å": 12.93, "film's_density_g/cm³": 5.84}, "charge": "+1", "hydrogen_is": "a hydroxyl", "atoms_within_4_Å_of_the_defect_or_described_below,_by_their_numbers_in_this_cell,_xyz_in_Å": "H 168: 0.00 0.00 0.00; O 84: 0.08 -0.34 0.91; O 160: -1.28 -0.28 -1.24; Zn 52: -1.37 -1.75 0.12; O 152: 1.80 -0.38 -1.36; Zn 62: -0.33 1.15 2.07; In 14: 1.93 -1.37 0.73; Ga 31: -1.91 1.44 -1.25; Ga 46: 1.16 0.95 -2.42; O 102: -1.08 2.65 -0.06; O 72: 0.43 -3.06 0.26; O 125: -0.24 2.20 -2.30; O 123: -2.66 -1.06 1.64; O 146: 1.06 2.39 2.23; O 157: 3.24 0.17 1.20; In 7: -1.27 -1.41 -2.98; O 89: -2.15 1.66 2.27; O 86: -3.45 1.43 -0.15; O 121: -1.84 -2.91 -1.49; O 118: -0.55 -0.14 3.76; O 91: 0.16 0.13 -3.82; Ga 40: -3.48 0.62 1.52; O 116: 1.86 -1.99 2.78; Ga 35: -1.76 -1.45 3.19", "nuclei": [{"nucleus": "²H of atom 168", "is": "a hydroxyl's H", "neighbours_(and_how_many_O_each_metal_has)": "nearest O at 0.979 and 1.81 Å; its O has Zn at 1.93 Å (4 O), In at 2.13 Å (6 O), Zn at 2.17 Å (5 O)", "C_Q_MHz": {"r²SCAN": 0.25, "LAK": 0.249, "HSE06": 0.252}, "η": {"r²SCAN": 0.04, "LAK": 0.04, "HSE06": 0.05}}, {"nucleus": "¹⁷O of atom 84", "is": "a hydroxyl's O", "neighbours_(and_how_many_O_each_metal_has)": "Zn at 1.93 Å (4 O), In at 2.13 Å (6 O), Zn at 2.17 Å (5 O); H at 0.979 Å", "from_the_defect_Å": 0.98, "in_the_perfect_film": "Zn at 1.89 Å (4 O), Zn at 1.94 Å (4 O), Ga at 2.01 Å (5 O), In at 2.34 Å (6 O)", "moved_from_there_Å": 0.79, "in_the_perfect_film_in_r²SCAN": {"C_Q_MHz": 3.68, "η": 0.22}, "C_Q_MHz": {"r²SCAN": -4.66, "LAK": -5.03, "HSE06": -4.67}, "η": {"r²SCAN": 0.58, "LAK": 0.49, "HSE06": 0.61}}, {"nucleus": "⁷¹Ga of atom 40", "is": "the most changed metal within 4 Å", "neighbours": "O at 1.85, 1.85, 1.87 and 1.87 Å; nearest metal Ga at 3.03 Å", "from_the_defect_Å": 3.84, "in_the_perfect_film": "O at 1.82, 1.84, 1.84 and 1.87 Å; nearest metal Ga at 3.08 Å", "moved_from_there_Å": 0.27, "in_the_perfect_film_in_r²SCAN": {"C_Q_MHz": 25.8, "η": 0.17}, "C_Q_MHz": {"r²SCAN": 14.6, "LAK": 14.4, "HSE06": 15.1}, "η": {"r²SCAN": 0.78, "LAK": 0.78, "HSE06": 0.78}}], "other_atoms_within_4_Å": {"columns": "the atom (and its neighbours), its distance from the defect in Å, C_Q in MHz in the perfect film in r²SCAN, the same here in r²SCAN, LAK and HSE06, and η here in r²SCAN", "rows": ["O 160 (InGaZn, was InGa2Zn) 1.81 -2.72 4.04 3.72 4.26 0.84", "Zn 52 (5 O, was 4 O) 2.22 40.2 -12.0 -12.2 -12.2 0.77", "O 152 (In2Ga) 2.29 5.28 5.94 5.52 6.22 0.66", "Zn 62 (4 O) 2.39 33.4 31.0 31.6 31.7 0.45", "In 14 (6 O) 2.48 196 88 88 91 0.28", "Ga 31 (5 O, was 4 O) 2.70 11.3 -9.8 -9.8 -10.0 0.87", "Ga 46 (4 O, was 5 O) 2.84 -21.8 22.9 22.9 23.8 0.77", "O 102 (Ga3) 2.87 4.02 3.17 2.92 3.34 0.25", "O 72 (In2GaZn) 3.10 2.21 2.65 2.57 2.75 0.63", "O 125 (InGa3, was InGa2) 3.19 3.22 2.77 2.67 2.82 0.95", "O 123 (Ga2Zn) 3.30 4.74 6.27 6.01 6.39 0.29", "O 146 (InZn3) 3.44 -2.59 2.51 2.31 2.64 0.84", "O 157 (In3) 3.46 4.95 5.58 5.06 5.88 0.19", "In 7 (5 O) 3.53 -189 -269 -266 -285 0.70", "O 89 (Ga2Zn) 3.54 4.15 3.83 3.66 3.91 0.97", "O 86 (InGa2) 3.74 4.93 4.40 4.07 4.61 0.06", "O 121 (InGaZn2, was InGaZn) 3.75 4.87 -2.91 -2.79 -3.06 0.38", "O 118 (In2GaZn) 3.81 2.47 2.33 2.22 2.44 0.69", "O 91 (In2Ga2) 3.82 2.03 1.66 1.57 1.68 0.22", "O 116 (In2Zn) 3.89 5.38 5.55 5.18 5.78 0.67", "Ga 35 (4 O, was 5 O) 3.92 23.1 -11.2 -11.1 -11.7 0.94"]}, "run_times": ["r²SCAN ground state, with core levels and field gradients, in VASP, 2 runs (168 to 169 atoms): 895 to 1,333 s each on 16 vCPUs (AMD EPYC).", "LAK ground state, with core levels and field gradients, in VASP (169 atoms): 850 s on 16 vCPUs (AMD EPYC).", "HSE06 ground state, with core levels and field gradients, in VASP (169 atoms): 3,172 s on 16 vCPUs (AMD EPYC)."]}